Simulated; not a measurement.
{"formula": "Sc4C2P", "space_group": "Cmcm", "property": "relaxed structure and formation energy", "method": {"name": "r²SCAN", "program": "dft", "known_error": "On alloys and other crystals with few anions or none in our tests, it missed measured formation enthalpies by 0.05 eV per atom and volumes by 1.5% on average. Its competing phases and elements may have used one too. Put on one zero, their energies agreed within 0.13 meV per atom in nine of ten, but about one magnetic run in fifty ended in another state."}, "notes": ["A learned potential took the relaxation's first steps, and DFT finished it. No distortion of lower symmetry was looked for, except any that an order of spins or orbitals brings, so the crystal may be unstable against one.", "The hull is built from a list of measured and predicted phases of these elements, in the same method. Most of those were relaxed by a learned potential and then loosely by DFT, which in a few left the potential's cell as it was.", "In our tests the cohesive energies of 22 transition metals missed by 0.4 eV per atom on average, and a compound carries its elements' errors in proportion.", "The states at the Fermi level are averaged over about 0.1 eV.", "A label such as Sc1 counts that element's sites, in the structure's order.", "Our list of phases has no other structure of this formula, so none was compared.", "r²SCAN can give a metal moments that are too large, or that the real one lacks, and can choose the wrong order."], "caution": "Some of these results are doubtful; see the notes after them.", "values": {"formation_energy_eV_per_atom": -0.976, "energy_above_hull_meV_per_atom": 0, "cohesive_energy_eV_per_atom": 5.94, "band_gap_eV": 0.0, "states_at_fermi_level_per_eV_per_atom": 0.16, "unenhanced_sommerfeld_coefficient_mJ_per_K2_per_mol_of_atoms": 0.37, "density_g_per_cm3": 3.55, "volume_Å3_per_atom": 15.69, "magnetic_order": "antiferromagnetic", "kind_of_order_is_decided_in_this_method": false, "net_moment_μB_per_formula_unit": 0.0, "dimensions_of_bonding": 3, "is_polar": false, "nearest_neighbours_Å": {"Sc–C": 2.24, "Sc–P": 2.6}, "neighbours": {"Sc1": "4 C at 2.39 Å, 2 P at 3.12 Å and 12 Sc at 3.18 to 3.46 Å [ScC₄P₂ octahedron]", "Sc2": "2 C at 2.30 Å (140° apart), 2 P at 2.60 Å and 12 Sc at 3.25 to 3.70 Å", "Sc3": "3 C (1 at 2.24 and 2 at 2.32 Å), 2 P at 2.74 Å and 11 Sc at 3.03 to 3.70 Å", "C": "6 Sc at 2.24 to 2.39 Å", "P": "8 Sc (2 at 2.60, 4 at 2.74 and 2 at 3.12 Å)"}, "lowest_mixture_of_other_formulas": [{"formula": "Sc4C3", "space_group": "I-43d", "share_of_atoms": 0.5, "formation_energy_eV_per_atom": -0.641, "structure_is_from": "the Materials Project"}, {"formula": "Sc3CP", "space_group": "Cmcm", "share_of_atoms": 0.357, "formation_energy_eV_per_atom": -1.055, "structure_is_from": "OQMD"}, {"formula": "ScP", "space_group": "Fm-3m", "share_of_atoms": 0.143, "formation_energy_eV_per_atom": -1.693, "structure_is_from": "the Materials Project"}], "energy_above_that_mixture_meV_per_atom": -37}, "structure": {"cell": {"a": 3.46, "b": 11.111, "c": 11.426}, "sites": [["Sc", "4a", 0, 0, 0], ["Sc", "4c", 0, 0.4368, 0.25], ["Sc", "8f", 0, 0.264, 0.6082], ["C", "8f", 0, 0.3659, 0.0605], ["P", "4c", 0, 0.1119, 0.25]], "relaxed_in": "r²SCAN", "before_relaxation": {"source": "a calculated one from the Open Quantum Materials Database", "space_group": "Cmcm", "cell": {"a": 3.467, "b": 11.106, "c": 11.413}, "sites": [["Sc", "4a", 0, 0, 0], ["Sc", "4c", 0, 0.4385, 0.25], ["Sc", "8f", 0, 0.2644, 0.6081], ["C", "8f", 0, 0.3659, 0.0612], ["P", "4c", 0, 0.1123, 0.25]]}}, "notes_on_the_results": {"notes": ["Through its 4 C and 2 P, Sc1 shares edges with 12 Sc, and corners with 10 Sc (Sc–C/P–Sc 133 to 177°). Through its 2 C and 2 P, Sc2 shares edges with 6 Sc, and corners with 12 Sc (Sc–C/P–Sc 83 to 170°). Through its 3 C and 2 P, Sc3 shares edges with 9 Sc, and corners with 11 Sc (Sc–C/P–Sc 90 to 177°).", "The formation energy is relative to hcp Sc (ferromagnetic in r²SCAN, unlike the real metal; the moments lower that metal by about 40 meV per Sc atom), graphite and black P (measured enthalpies usually start from red P or else from white P, which lies higher).", "The relaxed crystal is itself among the listed phases, one from OQMD.", "The magnetic order is undecided, since the lowest states are too close to rank with confidence.", "It has no gap, as the valence and conduction bands overlap, by at least 0.24 eV."]}, "run_times": {"relaxation_and_ground_state": ["The learned potential PET-MAD, first guess at the structure, which DFT may not use (14 atoms): 13 s on 4 vCPUs (AMD EPYC).", "r²SCAN single point, 2 runs (14 atoms): 18 s (48 k-points, spin-polarised) and 18 s (192 k-points, light settings) on 4 vCPUs (AMD EPYC).", "r²SCAN single point, 12 runs (spin-polarised): from 9 s (14 atoms, 192 k-points, light settings) to 57 s (56 atoms, 48 k-points, light settings) on 16 vCPUs (AMD EPYC), summing to 5.8 min.", "r²SCAN relaxation (14 atoms, 192 k-points, spin-polarised, 5 steps): 31 s on 16 vCPUs (Intel Xeon).", "r²SCAN single point with band energies, 2 runs (14 atoms, 450 k-points, spin-polarised): 41 s (bands at 31 k-points) and 55 s (bands at 206 k-points) on 16 vCPUs (AMD EPYC).", "Together these used 2.2 vCPU-hours."]}}